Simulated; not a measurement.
{"material": "amorphous SiO₂/largely crystalline HfO₂ with an oxide layer of 50% Dy and 50% Ga", "family": "dipole layers between amorphous silica and largely crystalline hafnia", "design": {"dopant": "Ga", "codopant": "Dy", "share": 50}, "added_cations_1e14_per_cm2": {"Dy": 3.63, "Ga": 3.63}, "method": "Learned potentials made this structure. NEP89 quenched the two films, and PET-MAD relaxed them, and then, with every mass set to 25 u, melted the middle of the stack at 5000 K, held it at 3200 K for 4.5 ps, cooled it to 1400 K in 9 ps and then to 100 K, and relaxed it. r²SCAN in our DFT code at 500 eV (PAW, Γ point, dipole correction) then relaxed it for up to 12 steps, towards 0.12 eV/Å. Atoms tagged 0 stayed where the potentials put them, and those tagged 2 moved as one body. The undoped stacks' and crystalline oxides' values were calculated beforehand in our DFT code, with the same PAW files. A threshold shift is the vacuum step of a blank, which is the same stack with a layer of HfO₂, less this stack's. The learned potential is poor for open 4f shells, so it melted Y in place of Dy, and only the DFT relaxation tells the two apart. There Dy is trivalent, with its 4f electrons held in the core, so their levels are left out of the gap.", "check_against_measurements": "This method missed its check: for six elements, differences between mean shifts were 0.32 V off, where 0.25 was allowed and predicting no change gives 0.44. That supports a large change's direction, and not its size. The other quantities are unchecked. Measured with Dy alone, in other stacks: about −0.25 V from a 1 nm cap, of which an unknown share reached the interface (Van Elshocht et al., Journal of Vacuum Science and Technology B 27, 209, 2009). No measured shift was compared for Ga.", "limits": "There is no silicon channel, gate metal or fixed charge, and the layer was put at the interface by hand. The potentials have no explicit long-range electrostatics. PET-MAD's energies favour large dipoles more than r²SCAN's do, so it probably exaggerates differences between layers. The slab's free faces can set its gap. The melt's height is fixed by an assumed volume for each oxide, which the added thickness mostly repeats.", "note": "This is one small glass. Its step scatters from glass to glass by 0.6 to 1.2 V, depending on the layer, so only the mean of many is a prediction. A state's shares are as our DFT code divides it among the atoms, and another division would give other shares.", "caution": "Some of these results are doubtful; see the notes after them.", "zero_of_the_shifts": "The blank only adds HfO₂ to HfO₂, which should shift nothing, yet its vacuum step lies 0.26 ± 0.05 V from that of the stack with no layer, for an unknown cause. So the zero of these shifts is unsure by about that much, and those from the blank were mostly more negative than the measured ones. This layer's mean shift is negative from the blank and positive from the stack with no layer, so the calculation doesn't show which way it moves a threshold.", "threshold_shift_of_all_cells_V": {"mean": -0.204, "standard_error": 0.069, "cells": 127, "mean_from_the_stack_with_no_layer": 0.061}, "r2SCAN": {"vacuum_step_hafnia_less_silica_eV": -2.348, "slab_gap_eV": 4.032, "highest_filled_state_shares": {"O": 0.95, "Si": 0.02, "Hf": 0.0, "Ga": 0.01, "Dy": 0.02}, "lowest_empty_state_shares": {"O": 0.47, "Si": 0.01, "Hf": 0.43, "Ga": 0.07, "Dy": 0.03}, "threshold_shift_V": 0.572, "largest_force_left_eV_per_angstrom": 0.076, "dopants": {"Dy": {"effective_coordination_number": 5.83, "oxygen_bond_angstrom": 2.314, "share_of_its_oxygens_on_Si": 0.48, "share_of_its_oxygens_on_Hf": 0.76}, "Ga": {"effective_coordination_number": 4.17, "oxygen_bond_angstrom": 1.874, "share_of_its_oxygens_on_Si": 0.38, "share_of_its_oxygens_on_Hf": 0.62}}, "Si_O_Si_bridges": 40, "oxygens_on_one_Si": 16, "O_O_bonds": 0}, "structure_from_the_learned_potentials": {"cell_angstrom": [10.5, 10.5, 29.0], "elements": "O O Si O Si Si Si O O O O Si O O O O O O O Si O Si O Si O Si Si O O Si O Si O O O O O Si O O Si O Si Si O O Si O O O O Si Si O O O Si O Si O O O O O O O O Si O Si Si O O O O O Hf O O Hf Hf Hf O O Hf O O O O O Hf O O Hf Hf Hf Hf O O O O O Hf O Hf O O O Hf O O O O O O O Hf Hf Hf Hf Hf O Hf Hf O O O O O O Hf O O Hf O O O Hf O O Hf O O O O Ga Ga Dy Dy O O Ga O Ga O O O O O Dy Dy O O O", "tags": "10101110010010010110101010010010010000111011101000000100111001110110001011212111111121122221121212111121122121122222111111212111111121111221111111111111111111111111", "positions_angstrom": [[3.485, 1.454, 9.926], [4.858, 1.587, 7.513], [4.864, 6.674, 9.418], [4.294, 5.002, 6.591], [1.111, 9.826, 12.603], [3.18, 0.729, 11.334], [3.45, 5.04, 11.732], [9.667, 4.363, 5.995], [8.791, 8.791, 8.139], [1.682, 0.128, 11.296], [9.619, 6.216, 7.659], [8.195, 3.984, 6.616], [3.909, 5.733, 10.329], [8.882, 0.385, 5.044], [7.023, 5.058, 6.26], [9.873, 3.987, 10.544], [2.601, 3.229, 5.779], [6.291, 9.47, 13.171], [8.752, 1.054, 12.077], [2.325, 1.642, 5.88], [1.968, 4.404, 11.459], [7.65, 1.052, 5.89], [3.372, 6.041, 13.022], [9.894, 7.629, 8.395], [6.848, 10.454, 10.667], [5.708, 5.776, 6.848], [1.197, 8.036, 6.119], [0.748, 7.481, 15.658], [0.794, 8.129, 7.717], [0.125, 5.529, 6.565], [5.883, 7.34, 10.511], [8.999, 10.402, 8.144], [2.305, 1.253, 7.483], [4.565, 3.898, 12.119], [0.942, 1.291, 5.138], [7.701, 0.554, 7.442], [5.988, 5.991, 8.435], [3.509, 1.893, 8.39], [4.33, 10.108, 11.503], [6.21, 6.33, 12.942], [4.782, 2.525, 12.967], [0.524, 9.231, 5.267], [5.856, 10.42, 11.967], [9.558, 0.541, 16.175], [8.145, 7.401, 11.953], [8.339, 3.732, 8.213], [6.909, 6.469, 11.446], [3.242, 3.494, 8.4], [4.696, 9.592, 6.956], [5.389, 7.23, 6.186], [7.774, 2.646, 5.837], [4.857, 0.524, 6.255], [4.173, 8.086, 6.864], [7.617, 2.559, 10.312], [3.883, 7.493, 8.357], [3.593, 0.827, 5.271], [8.353, 3.937, 9.877], [0.458, 4.585, 19.856], [0.371, 4.352, 11.825], [1.544, 5.079, 7.225], [6.196, 0.616, 5.356], [10.31, 8.903, 12.422], [3.306, 1.758, 12.663], [10.205, 7.303, 9.903], [0.556, 6.672, 5.498], [9.181, 0.507, 9.608], [10.433, 5.758, 12.486], [10.387, 0.167, 5.624], [2.803, 8.039, 6.003], [2.924, 4.26, 6.994], [8.056, 1.036, 10.638], [10.269, 0.291, 7.234], [5.006, 2.727, 20.684], [8.49, 1.014, 21.206], [6.081, 4.482, 22.132], [8.052, 8.381, 17.144], [1.806, 6.228, 23.109], [5.004, 6.208, 20.722], [2.361, 6.098, 17.538], [1.554, 6.177, 19.402], [3.705, 4.276, 17.419], [3.858, 1.028, 17.33], [8.328, 3.201, 14.666], [8.367, 7.985, 21.22], [9.492, 0.98, 22.887], [7.747, 4.364, 17.157], [3.168, 0.887, 19.288], [6.08, 0.982, 22.14], [8.278, 2.729, 23.234], [3.136, 7.98, 23.07], [6.969, 6.234, 21.514], [7.439, 6.033, 19.27], [0.586, 8.036, 18.88], [1.807, 9.726, 23.113], [4.132, 7.96, 21.29], [6.97, 2.731, 21.514], [1.402, 2.736, 19.353], [8.276, 6.224, 23.229], [2.924, 0.932, 15.62], [9.891, 5.816, 17.785], [7.465, 10.165, 19.472], [2.519, 9.671, 21.192], [9.493, 4.48, 22.874], [2.294, 2.694, 17.55], [9.489, 1.722, 13.677], [3.132, 0.978, 23.06], [0.055, 2.722, 22.171], [3.015, 4.448, 19.396], [6.97, 9.732, 21.517], [8.474, 4.544, 21.141], [2.511, 6.243, 21.234], [8.275, 9.726, 23.24], [0.054, 6.227, 22.173], [0.054, 9.726, 22.182], [6.079, 7.982, 22.141], [0.767, 4.475, 23.947], [4.083, 4.469, 21.248], [4.097, 0.99, 21.247], [6.947, 6.493, 17.28], [9.232, 4.647, 15.752], [3.958, 7.585, 17.471], [2.957, 9.491, 17.456], [9.492, 7.98, 22.883], [8.86, 4.495, 19.113], [3.134, 4.482, 23.059], [5.968, 7.118, 15.421], [4.985, 2.763, 17.351], [3.138, 7.835, 19.383], [7.644, 2.76, 19.547], [5.129, 2.7, 14.521], [9.975, 7.736, 17.125], [5.0, 9.726, 20.707], [0.766, 0.98, 23.956], [8.933, 1.191, 19.241], [5.892, 1.518, 12.38], [5.746, 8.134, 18.085], [9.998, 2.806, 18.531], [1.806, 2.727, 23.107], [0.765, 7.974, 23.954], [8.566, 6.489, 15.588], [1.868, 9.666, 19.27], [3.365, 7.384, 15.46], [0.5, 0.697, 19.478], [2.481, 2.645, 21.204], [8.394, 0.889, 17.286], [6.82, 9.642, 17.854], [4.682, 6.631, 14.137], [1.96, 9.422, 15.307], [7.522, 8.017, 14.026], [5.716, 0.29, 16.912], [5.041, 5.774, 17.537], [1.925, 6.001, 15.552], [0.7, 0.48, 13.744], [9.973, 7.309, 11.643], [2.311, 9.031, 13.3], [7.514, 5.173, 10.614], [0.291, 3.168, 12.99], [0.009, 9.824, 16.685], [3.178, 4.529, 15.506], [1.872, 2.688, 14.812], [6.673, 2.269, 15.998], [8.611, 0.227, 14.88], [0.663, 4.617, 15.395], [10.419, 1.869, 15.75]]}, "structure_after_r2SCAN": {"cell_angstrom": [10.5, 10.5, 29.0], "elements": "O O Si O Si Si Si O O O O Si O O O O O O O Si O Si O Si O Si Si O O Si O Si O O O O O Si O O Si O Si Si O O Si O O O O Si Si O O O Si O Si O O O O O O O O Si O Si Si O O O O O Hf O O Hf Hf Hf O O Hf O O O O O Hf O O Hf Hf Hf Hf O O O O O Hf O Hf O O O Hf O O O O O O O Hf Hf Hf Hf Hf O Hf Hf O O O O O O Hf O O Hf O O O Hf O O Hf O O O O Ga Ga Dy Dy O O Ga O Ga O O O O O Dy Dy O O O", "tags": "10101110010010010110101010010010010000111011101000000100111001110110001011212111111121122221121212111121122121122222111111212111111121111221111111111111111111111111", "positions_angstrom": [[3.453, 1.465, 9.921], [4.858, 1.587, 7.513], [4.832, 6.638, 9.401], [4.294, 5.002, 6.591], [1.024, 9.696, 12.405], [3.058, 0.627, 11.229], [3.346, 4.918, 11.604], [9.667, 4.363, 5.995], [8.791, 8.791, 8.139], [1.559, 0.038, 11.113], [9.619, 6.216, 7.659], [8.195, 3.984, 6.616], [3.864, 5.645, 10.245], [8.882, 0.385, 5.044], [7.023, 5.058, 6.26], [9.776, 3.882, 10.486], [2.601, 3.229, 5.779], [6.126, 9.33, 12.961], [8.456, 0.897, 12.016], [2.325, 1.642, 5.88], [1.866, 4.278, 11.334], [7.65, 1.052, 5.89], [3.237, 5.924, 12.884], [9.894, 7.629, 8.395], [6.683, 10.369, 10.45], [5.708, 5.776, 6.848], [1.197, 8.036, 6.119], [0.587, 7.242, 15.389], [0.794, 8.129, 7.717], [0.125, 5.529, 6.565], [5.816, 7.284, 10.538], [8.999, 10.402, 8.144], [2.305, 1.253, 7.483], [4.437, 3.764, 12.016], [0.942, 1.291, 5.138], [7.701, 0.554, 7.442], [5.988, 5.991, 8.435], [3.509, 1.893, 8.39], [4.168, 9.959, 11.322], [6.097, 6.184, 12.913], [4.656, 2.387, 12.848], [0.524, 9.231, 5.267], [5.697, 10.282, 11.755], [9.426, 0.239, 15.964], [8.067, 7.28, 12.014], [8.339, 3.732, 8.213], [6.828, 6.379, 11.455], [3.242, 3.494, 8.4], [4.696, 9.592, 6.956], [5.389, 7.23, 6.186], [7.774, 2.646, 5.837], [4.857, 0.524, 6.255], [4.173, 8.086, 6.864], [7.474, 2.509, 10.245], [3.883, 7.493, 8.357], [3.593, 0.827, 5.271], [8.257, 3.875, 9.849], [0.31, 4.321, 19.594], [0.283, 4.213, 11.737], [1.544, 5.079, 7.225], [6.196, 0.616, 5.356], [10.203, 8.798, 12.343], [3.165, 1.618, 12.599], [10.172, 7.278, 9.908], [0.556, 6.672, 5.498], [9.128, 0.515, 9.611], [10.352, 5.598, 12.455], [10.387, 0.167, 5.624], [2.803, 8.039, 6.003], [2.924, 4.26, 6.994], [7.876, 0.97, 10.527], [10.269, 0.291, 7.234], [4.826, 2.474, 20.404], [8.306, 0.771, 20.928], [5.895, 4.228, 21.844], [7.914, 8.188, 16.869], [1.62, 5.974, 22.821], [4.821, 5.95, 20.439], [2.235, 5.877, 17.24], [1.39, 5.919, 19.092], [3.539, 4.05, 17.12], [3.728, 0.792, 17.08], [8.206, 2.948, 14.482], [8.195, 7.734, 20.932], [9.305, 0.726, 22.599], [7.615, 4.116, 16.916], [2.973, 0.671, 19.013], [5.893, 0.727, 21.852], [8.091, 2.475, 22.946], [2.95, 7.726, 22.783], [6.783, 5.98, 21.226], [7.29, 5.782, 19.018], [0.434, 7.781, 18.618], [1.62, 9.471, 22.825], [3.942, 7.705, 20.998], [6.784, 2.477, 21.227], [1.255, 2.476, 19.049], [8.089, 5.97, 22.942], [2.818, 0.677, 15.383], [9.776, 5.575, 17.554], [7.303, 9.919, 19.217], [2.33, 9.413, 20.902], [9.307, 4.226, 22.586], [2.124, 2.465, 17.231], [9.392, 1.52, 13.51], [2.946, 0.724, 22.772], [-0.131, 2.468, 21.883], [2.85, 4.202, 19.096], [6.784, 9.478, 21.23], [8.292, 4.28, 20.862], [2.324, 5.992, 20.948], [8.089, 9.472, 22.952], [-0.132, 5.973, 21.886], [-0.133, 9.472, 21.894], [5.893, 7.728, 21.853], [0.58, 4.221, 23.659], [3.894, 4.216, 20.96], [3.911, 0.74, 20.967], [6.79, 6.278, 17.047], [9.088, 4.445, 15.5], [3.849, 7.36, 17.192], [2.839, 9.253, 17.203], [9.306, 7.726, 22.595], [8.719, 4.238, 18.852], [2.948, 4.228, 22.771], [5.768, 7.167, 15.316], [4.82, 2.539, 17.159], [2.983, 7.579, 19.094], [7.476, 2.505, 19.262], [5.071, 2.54, 14.387], [9.827, 7.486, 16.86], [4.812, 9.479, 20.423], [0.58, 0.726, 23.668], [8.78, 0.939, 18.978], [5.708, 1.369, 12.194], [5.62, 7.87, 17.947], [9.838, 2.553, 18.259], [1.619, 2.473, 22.819], [0.579, 7.72, 23.666], [8.375, 6.273, 15.393], [1.698, 9.409, 18.975], [3.195, 7.213, 15.214], [0.331, 0.445, 19.214], [2.304, 2.404, 20.922], [8.234, 0.614, 17.033], [6.654, 9.385, 17.608], [4.575, 6.583, 13.941], [1.822, 9.192, 15.072], [7.433, 8.104, 14.014], [5.58, 0.061, 16.686], [4.912, 5.523, 17.213], [1.79, 5.776, 15.236], [0.645, 0.345, 13.561], [9.875, 7.167, 11.634], [2.234, 8.882, 13.058], [7.442, 5.102, 10.616], [0.175, 2.972, 12.838], [-0.093, 9.566, 16.522], [3.02, 4.291, 15.213], [1.732, 2.426, 14.63], [6.56, 2.106, 15.888], [8.558, -0.172, 14.644], [0.512, 4.383, 15.215], [10.256, 1.582, 15.564]]}, "notes_on_the_results": {"known_limit": "Where our DFT code holds a lanthanide's 4f shell in the core, it uses pslibrary's PAW files with an added f projector. That projector was set by agreement with VASP, so a repeat in VASP isn't wholly independent. "}, "run_times": ["melt and quench of 2 cells with the learned potential PET-MAD, 64 runs (164 atoms): 2,379 to 7,115 s each on 4 vCPUs (AMD EPYC, Intel Xeon).", "r²SCAN relaxation in our DFT code, 128 runs (164 atoms): 133 to 1,207 s each on 16 vCPUs (AMD EPYC, Intel Xeon).", "HSE06 single point in our DFT code, 4 runs (164 atoms): 446 to 975 s each on 16 vCPUs (AMD EPYC, Intel Xeon)."]}